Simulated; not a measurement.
{"formula": "Rb2AgFeBr6", "space_group": "Fm-3m", "property": "refractive index and optical absorption", "method": {"name": "r²SCAN+U+rVV10 by independent particles, moved to HSE06's gap, without excitons, local fields, phonons or spin–orbit coupling", "program": "dft", "known_error": "We have no test on magnets, and in our tests on 54 other crystals with direct gaps over 1.2 eV, it missed the refractive index measured below the gap by 3% on average."}, "notes": ["The onsets share the error of HSE06's gap. In our tests on 44 magnetic insulators of 3d metals, HSE06 missed the measured gap, mostly an edge of absorption, by 0.7 eV on average, and was usually too wide.", "The remaining notes are on the crystal's structure and ground state.", "In our tests on five chlorides and bromides, the gap in r²SCAN with a U was up to 1.5 eV too narrow.", "r²SCAN+U+rVV10 can choose the wrong magnetic order, or give one to a crystal that really has none."], "caution": "Some of these results are doubtful; see the notes after them.", "values": {"refractive_index_at_long_wavelengths": 2.24, "electronic_permittivity": 5.02, "refractive_index_at_589_nm": 3.06, "abbe_number": null, "onset_of_direct_absorption_at_1_per_μm_eV": 2.17, "onset_above_band_gap_eV": 0.66, "onset_of_direct_absorption_at_10_per_μm_eV": 2.22, "direct_absorption_at_589_nm_per_μm": 0.49, "efficiency_of_an_ideal_solar_cell_0.5_μm_thick_by_direct_absorption_percent": 14.1}, "structure": {"cell": {"a": 10.627}, "sites": [["Rb", "8c", 0.25, 0.25, 0.25], ["Ag", "4a", 0, 0, 0], ["Fe", "4b", 0.5, 0.5, 0.5], ["Br", "24e", 0.2596, 0, 0]], "relaxed_in": "r²SCAN+U+rVV10 (U = 2.5 eV on Fe)", "starting_structure": "a calculated one from the Alexandria database"}, "ground_state": {"method": "r²SCAN+U+rVV10", "program": "dft", "energy_above_hull_meV_per_atom": 6, "magnetic_order": "antiferromagnetic"}, "notes_on_the_results": {"notes": ["Every transition is moved up by 0.89 eV, which makes the least direct gap 1.60 eV, as in HSE06. The band gap in HSE06 is 1.51 eV, and without phonons nothing is absorbed between the two.", "The transition across r²SCAN+U+rVV10's least direct gap is forbidden or nearly so: its Kane energy 2|p|²/m is under 0.01 eV. The first transition at that point whose mean Kane energy is 1 eV or more lies 0.99 eV higher.", "Direct absorption that is under 1 per μm, but can still matter in a thick piece, begins at the least direct gap of 1.60 eV.", "The polarisations' onsets lie close together: their spread, from where one reaches 1 per μm to where all do, is 0.02 eV.", "Up to 9 eV, the mean ε₂, smoothed by 0.1 eV, has peaks of 9.7 at 2.5 eV and 2.4 at 4.0 eV.", "Light of 589 nm lies above the direct gap, so the index there is the real part of a complex one, which we haven't tested and which can change fast with the wavelength. The mean index doesn't rise from 656 nm to 486, where it is 2.69 and 2.44, so it has no Abbe number.", "Sunlight (AM1.5G) offers 28.7 mA/cm² above the band gap of 1.51 eV, of which a film 500 nm thick on a mirror, with no reflection at its front, absorbs 12.9 by direct transitions. With only the radiative loss of a perfect absorber with that gap, a film's efficiency would be 14.1%. That is as uncertain as the absorption near the edge.", "The shift exceeds the gap that it corrects, so the strength of the absorption near the edge is uncertain. Where that absorption is strong, the index is uncertain too, even at long wavelengths. In a magnet one shift for all transitions is crude, and those within an ion's own shell, which colour many such crystals, are missing. Its magnetic order, with its orbitals, has less symmetry than the given structure, and so adds to any difference between polarisations. Domains, or warmth, would average that part out.", "The order of its spins splits polarisations that the given structure makes alike, so the spread of the onsets is unsure, and the birefringence may owe something to that order.", "The remaining notes are on the crystal's structure and ground state.", "In its magnetic order, a distortion strains the crystal by up to 0.6% and shifts atoms by up to 0.02 Å, which is averaged out in the structure that is given."]}, "run_times": {"this_property": ["HSE06 single point with band energies (20 atoms, 18 k-points, bands at 4 k-points, spin-polarised): 1.7 min on 16 vCPUs (Intel Xeon).", "r²SCAN+U+rVV10 single point with independent-particle optics (20 atoms, 64 k-points, 210 bands, k·p interpolation between the k-points, spin-polarised): 2.1 min on 16 vCPUs (Intel Xeon).", "r²SCAN+U+rVV10 single point with independent-particle optics (20 atoms, 64 k-points, 1 k-point for the optics, 42 empty bands, spin-polarised): 81 s on 16 vCPUs (Intel Xeon).", "Together these used 82 vCPU-minutes."]}}